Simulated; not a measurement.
{"formula": "Na2HgPdF8", "space_group": "P2/m", "property": "refractive index and optical absorption", "method": {"name": "r²SCAN by independent particles, moved to HSE06's gap, without excitons, local fields, phonons or spin–orbit coupling", "program": "dft", "known_error": "In our tests on 54 crystals with direct gaps over 1.2 eV, it missed the refractive index measured below the gap by 3% on average, while Abbe numbers were about a quarter too high, and absorption near the edge was often only half the measured."}, "notes": ["If p, d or f levels of Hg form a band edge, spin–orbit coupling mixes them, which can brighten a weak or forbidden transition, though not one that parity forbids.", "If this gap lies between the filled and the empty d levels of Pd, excitations within that shell can absorb light far below it.", "The onsets share the error of HSE06's gap. We have no test on such crystals, and in our tests on nine compounds of Pd, Pt or Ir without moments, none an oxide, fluoride or chloride, HSE06 missed the measured gap by 0.3 eV on average, either way.", "Coordinates of k are in the reciprocal axes of the conventional cell.", "The remaining notes are on the crystal's structure and ground state.", "In our tests on compounds of Rh, Ir, Pd, Pt or Au with oxygen or a halogen, the gap in r²SCAN was typically 30 to 50% narrower than HSE06's, which may itself be too wide."], "caution": "Some of these results are doubtful; see the notes after them.", "structure": {"cell": {"a": 4.926, "b": 7.209, "c": 4.905, "beta": 93.05}, "sites": [["Na", "2i", 0, 0.258, 0], ["Hg", "1g", 0.5, 0, 0.5], ["Pd", "1h", 0.5, 0.5, 0.5], ["F", "2m", 0.1913, 0, 0.2085], ["F", "2n", 0.1978, 0.5, 0.2388], ["F", "4o", 0.3339, 0.3061, 0.7011]], "relaxed_in": "r²SCAN", "starting_structure": "a calculated one from the Alexandria database"}, "values": {"refractive_index_at_long_wavelengths": 1.61, "electronic_permittivity": 2.6, "refractive_index_at_589_nm": 1.64, "refractive_index_at_589_nm_by_polarisation": {"at 42° from c": 1.59, "along b": 1.65, "at 45° from a": 1.67}, "birefringence_at_long_wavelengths": 0.079, "birefringence_at_589_nm": 0.085, "abbe_number": 31, "onset_of_direct_absorption_at_1_per_μm_eV": 4.08, "onset_above_band_gap_eV": 0.34, "onset_of_direct_absorption_at_10_per_μm_eV": 5.8, "direct_absorption_at_589_nm_per_μm": 0, "efficiency_of_an_ideal_solar_cell_0.5_μm_thick_by_direct_absorption_percent": 0.0}, "ground_state": {"method": "r²SCAN", "program": "dft", "energy_above_hull_meV_per_atom": 22, "magnetic_order": "none"}, "notes_on_the_results": {"notes": ["Every transition is moved up by 1.54 eV, which makes the least direct gap 3.87 eV, as in HSE06. The band gap in HSE06 is 3.74 eV, and without phonons nothing is absorbed between the two.", "The transition across r²SCAN's least direct gap, at the zone-boundary point k = (0, 0, 0.5), is forbidden or nearly so: its Kane energy 2|p|²/m is under 0.01 eV. No transition at that point up to 3.0 eV higher has a mean Kane energy of 1 eV.", "The polarisations' onsets lie close together: their spread, from where one reaches 1 per μm to where all do, is 0.05 eV.", "Up to 11 eV, the mean ε₂, smoothed by 0.1 eV, has peaks of 0.25 at 4.5 eV, 2.2 at 6.3 eV and 6.9 at 7.5 eV.", "Spin–orbit coupling, which is left out, narrows the least direct gap by 0.05 eV, and may move the onsets by as much."]}, "run_times": {"this_property": ["HSE06 single point with band energies (12 atoms, 60 k-points, bands at 10 k-points): 21 s on 16 vCPUs (Intel Xeon).", "r²SCAN single point with independent-particle optics (12 atoms, 96 k-points, 48-point k-mesh for the optics, 99 bands, k·p interpolation between the k-points): 62 s on 4 vCPUs (Intel Xeon).", "r²SCAN single point with independent-particle optics (12 atoms, 96 k-points, 1 k-point for the optics, 23 empty bands): 28 s on 4 vCPUs (Intel Xeon).", "Together these used 12 vCPU-minutes."]}}